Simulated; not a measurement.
{"formula": "PdNpBr6", "space_group": "C2/m", "property": "electric field gradients and quadrupole couplings", "method": {"name": "r²SCAN+rVV10", "program": "dft", "known_error": "In our tests on 74 crystals, none a known magnet or with a U, 83 quadrupole couplings lay typically 10% from the measured ones, but small ones can be far off, and in four salts with nearly degenerate d orbitals Fe's Mössbauer splittings were mostly 1.6 to 3 times too large."}, "notes": ["The gradients are for atoms at rest. Vzz is the tensor's principal value of largest size. A coupling is the size of eQVzz/h, for the isotope's tabulated quadrupole moment Q (Stone, IAEA, INDC(NDS)-0833, 2021). A site's number counts its element's sites in the structure's order.", "Spin–orbit coupling is left out, which can move the gradients at and beside Np. In our tests it moved some heavy elements' by next to nothing, and Bi's in Bi₂Se₃ by over half.", "The gradients are those of the magnetic state, whose order, uneven filling of the orbitals or slight distortion can give a site a gradient or an asymmetry that the structure's symmetry forbids. Where it makes a site's atoms differ, the largest is given. An NQR line leaves out the hyperfine field of that order, which would split it.", "The remaining notes are on the crystal's structure and ground state.", "A partly filled 5f shell has several states in r²SCAN, and a calculation can end in one that is up to 0.1 eV per atom above the lowest, with another gap and another ranking of the magnetic orders.", "The ground state's moments on neptunium are the spins alone, without the orbital moments that spin–orbit coupling brings. The real moments on neptunium, and their order, may be quite different, or they may vanish.", "r²SCAN puts the filled 5f levels of neptunium too high and the empty ones too low, so the real gap may be much wider than r²SCAN's, as it was by 1.5 to 2 eV in our tests of three dioxides.", "r²SCAN+rVV10 can choose the wrong magnetic order, or give one to a crystal that really has none."], "values": {"sites": {"Pd": {"Vzz_1e21_V_per_m2": null}, "Np": {"Vzz_1e21_V_per_m2": null}, "Br1": {"Vzz_1e21_V_per_m2": 13.8, "asymmetry": 0.22, "Vzz_axis": "towards a neighbouring Np", "isotope": "79Br", "quadrupole_coupling_size_MHz": 103, "highest_NQR_line_MHz": 52.0}, "Br2": {"Vzz_1e21_V_per_m2": 35.0, "asymmetry": 0.56, "Vzz_axis": "towards a neighbouring Pd", "isotope": "79Br", "quadrupole_coupling_size_MHz": 261, "highest_NQR_line_MHz": 137}}}, "structure": {"cell": {"a": 6.981, "b": 11.13, "c": 7.602, "beta": 122.19}, "sites": [["Pd", "2a", 0, 0, 0], ["Np", "2c", 0, 0, 0.5], ["Br", "4i", 0.4527, 0, 0.7295], ["Br", "8j", -0.0114, 0.1648, 0.7753]], "relaxed_in": "r²SCAN+rVV10", "starting_structure": "a calculated one from the Alexandria database"}, "ground_state": {"method": "r²SCAN+rVV10", "program": "dft", "energy_above_hull_meV_per_atom": 22, "magnetic_order": "antiferromagnetic"}, "notes_on_the_results": {"notes": ["In 10²¹ V/m², Vzz comes out as −26.0 (asymmetry 0.04) at Pd. That isn't given as a value, since it's what is left of large parts that cancel, on which our codes have disagreed.", "In 10²¹ V/m², Vzz comes out as +23.2 (asymmetry 0.53) at Np. That isn't given as a value, since the f shell may be partly filled, and this calculation can't be relied on for which of its orbitals are filled.", "By Löwdin's projections, Br1's p orbital along the axis of Vzz holds 1.65 electrons, and the two across it 1.81 each on average; Br2's p orbital along the axis of Vzz holds 1.56 electrons, and the two across it 1.82 each on average. These counts move charge from anions to cations, so they compare only between sites with like neighbours, and to about 0.03 electron. In our tests such counts followed large changes of a gradient, but not always those of about 10%."]}, "run_times": {"this_property": ["r²SCAN+rVV10 single point with electric field gradients (16 atoms, 96 k-points, spin-polarised): 75 s on 16 vCPUs (Intel Xeon).", "r²SCAN+rVV10 single point (16 atoms, 96 k-points, spin-polarised): 91 s on 16 vCPUs (Intel Xeon).", "Together these used 44 vCPU-minutes."]}}